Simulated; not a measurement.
{"formula": "Na3LiZnTeO6", "space_group": "C2", "property": "electric field gradients and quadrupole couplings", "method": {"name": "r²SCAN", "program": "dft", "known_error": "In our tests on 74 crystals, 83 quadrupole couplings of various elements lay typically 10% from the measured ones, and within 25% four times in five, though small ones can be far off."}, "notes": ["The gradients are for atoms at rest. Vzz is the tensor's principal value of largest size. A coupling is the size of eQVzz/h, for the isotope's tabulated quadrupole moment Q (Stone, IAEA, INDC(NDS)-0833, 2021). A site's number counts its element's sites in the structure's order.", "Spin–orbit coupling is left out, which can move the gradients at and beside Te. In our tests it moved some heavy elements' by next to nothing, and Bi's in Bi₂Se₃ by over half.", "The remaining notes are on the crystal's structure and ground state.", "The gap in r²SCAN is typically 20 to 30% too narrow, by our tests."], "values": {"sites": {"Na1": {"Vzz_1e21_V_per_m2": -1.86, "asymmetry": 0.66, "Vzz_axis": "at 38° to its shortest bond (to O)", "isotope": "23Na", "quadrupole_coupling_size_MHz": 4.69, "highest_NQR_line_MHz": 2.51}, "Na2": {"Vzz_1e21_V_per_m2": -1.23, "asymmetry": 0.06, "Vzz_axis": "along c", "isotope": "23Na", "quadrupole_coupling_size_MHz": 3.09, "highest_NQR_line_MHz": 1.55}, "Na3": {"Vzz_1e21_V_per_m2": -1.51, "asymmetry": 0.01, "Vzz_axis": "at 23° to its shortest bond (to O)", "isotope": "23Na", "quadrupole_coupling_size_MHz": 3.81, "highest_NQR_line_MHz": 1.9}, "Li": {"Vzz_1e21_V_per_m2": 0.06, "asymmetry": 0.01, "isotope": "7Li", "quadrupole_coupling_size_MHz": 0.058, "highest_NQR_line_MHz": 0.029}, "Zn": {"Vzz_1e21_V_per_m2": 2.78, "asymmetry": 0.11, "isotope": "67Zn", "quadrupole_coupling_size_MHz": 8.19, "highest_NQR_line_MHz": 2.45}, "Te": {"Vzz_1e21_V_per_m2": -1.62, "asymmetry": 0.23}, "O1": {"Vzz_1e21_V_per_m2": 10.4, "asymmetry": 0.35, "isotope": "17O", "quadrupole_coupling_size_MHz": 6.41, "highest_NQR_line_MHz": 1.88}, "O2": {"Vzz_1e21_V_per_m2": 10.4, "asymmetry": 0.33, "isotope": "17O", "quadrupole_coupling_size_MHz": 6.44, "highest_NQR_line_MHz": 1.89}, "O3": {"Vzz_1e21_V_per_m2": 10.7, "asymmetry": 0.35, "isotope": "17O", "quadrupole_coupling_size_MHz": 6.6, "highest_NQR_line_MHz": 1.93}}}, "structure": {"cell": {"a": 5.335, "b": 9.2, "c": 5.606, "beta": 108.7}, "sites": [["Na", "2a", 0, 0, 0], ["Na", "2a", 0, 0.3184, 0], ["Na", "2a", 0, 0.6713, 0], ["Li", "2b", 0, 0.1623, 0.5], ["Zn", "2b", 0, 0.8309, 0.5], ["Te", "2b", 0, 0.4961, 0.5], ["O", "4c", 0.2149, 0.6501, 0.706], ["O", "4c", 0.2253, 0.3463, 0.7072], ["O", "4c", 0.2331, 0.4929, 0.2955]], "relaxed_in": "r²SCAN", "starting_structure": "a calculated one from the Open Quantum Materials Database"}, "ground_state": {"method": "r²SCAN", "program": "dft", "energy_above_hull_meV_per_atom": 0, "magnetic_order": "none"}, "run_times": {"this_property": ["r²SCAN single point with electric field gradients (12 atoms, 288 k-points): 32 s on 4 vCPUs (Intel Xeon)."]}}